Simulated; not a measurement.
{"formula": "BiInS", "space_group": "C2/m", "property": "vacancy", "of": {"defect": "Bi vacancy", "charge": 0}, "method": {"name": "r²SCAN+rVV10 supercell, relaxed in a fixed cell", "program": "dft", "known_error": "In 25 pure metals the vacancy's energy was 0.3 eV from the measured one on average and up to 1.1 eV off, and five vacancies other than O's in compounds with a gap were 0.2 to 1.1 eV too low; no alloy or metallic compound was checked, and of magnetic compounds only two oxides, whose O vacancies were 0.3 and 0.9 eV too high."}, "notes": ["It is in a supercell of 60 atoms that repeats every 12.5 Å.", "Only the neutral defect was calculated, though in a crystal with a gap a charged one may cost less.", "The values leave out spin–orbit coupling.", "The remaining notes are on the crystal's structure and ground state.", "The ground state's two gaps alone don't show whether spin–orbit coupling has inverted the bands.", "Without spin–orbit coupling, the gap in r²SCAN+rVV10 of a compound of Pb, Bi or Po can be far wider than the real one, as it is in PbTe and Bi₂Te₃.", "With spin–orbit coupling a gap in r²SCAN+rVV10 is usually too narrow, unless the bands are inverted, so it needn't be nearer the real one than the gap without."], "caution": "Some of these results are doubtful; see the notes after them.", "structure": {"cell": {"a": 12.484, "b": 4.084, "c": 7.803, "beta": 115.59}, "sites": [["Bi", "4i", 0.1512, 0, 0.4435], ["In", "4i", 0.1706, 0, 0.0924], ["S", "4i", 0.3873, 0, 0.1292]], "relaxed_in": "r²SCAN+rVV10", "starting_structure": "a calculated one from the Alexandria database"}, "values": {"formation_energy_with_its_atom_put_in_its_element_eV": 1.47, "the_same_with_no_atom_moved_eV": 2.05, "element_as": "rhombohedral Bi (space group R-3m)", "change_of_net_moment_muB": 1.0}, "ground_state": {"method": "r²SCAN+rVV10", "program": "dft", "energy_above_hull_meV_per_atom": 50, "magnetic_order": "none"}, "notes_on_the_results": {"notes": ["Relaxing moves the nearest atoms: 1 In by 0.18 Å inwards; 2 Bi by 0.28 Å inwards. The only distance that shortens by 0.4 Å or more, to under 3.6 Å, is Bi–Bi, from 4.08 to 3.24 Å.", "The crystal's gap in r²SCAN+rVV10 is 0.74 eV, and the vacancy leaves 1.0 empty states in it, about 0.5 eV above the valence band. Its filled levels lie in the valence band or near it, so any electrons that it frees lie that low, which doesn't rule out a deep donor.", "A learned potential (PET-OMat) gave DFT its first guess, and found no other low minimum by pushing the atoms around this vacancy. From the undistorted crystal, DFT reached the same energy.", "The crystal lies above a mixture that has elemental Bi, so Bi's chemical potential in it may be above the element's, which would raise the energy by as much.", "The remaining notes are on the crystal's structure and ground state.", "The crystal lies 50 meV per atom above another structure of this formula, one built by analogy with a form of BiInTe, in space group Pnma."]}, "run_times": {"this_property": ["The learned potential PET-OMat, relaxations of a supercell with a vacancy (59 atoms, 1 defect position): 41 s on 16 vCPUs (Intel Xeon).", "r²SCAN+rVV10 relaxation in a fixed cell, 5 runs (9 k-points): from 44 s (60 atoms, 5 steps) to 1.9 min (59 atoms, spin-polarised, 5 steps) on 16 vCPUs (AMD EPYC), summing to 6.3 min.", "r²SCAN+rVV10 single point, 6 runs (59 atoms, spin-polarised): from 47 s (9 k-points) to 2.1 min (3×3×3 k-mesh) on 16 vCPUs (AMD EPYC), summing to 6.7 min.", "r²SCAN+rVV10 single point, 2 runs (6 atoms): 9 s (90 k-points) and 14 s (270 k-points) on 4 vCPUs (AMD EPYC).", "Together these used 3.7 vCPU-hours.", "Its runs, timed or not, include those on the perfect crystal, but not any shared ones behind its element's energy."]}}